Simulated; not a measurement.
{"step": "Al–O + H₂ → Al–H + H–O", "site": "one of the stack's own Al–O bonds", "place": "2.1 Å into the amorphous Al₂O₃ from interface 1, monolayer MoS₂ under amorphous Al₂O₃", "stack": "amorphous Al₂O₃ on monolayer MoS₂", "series": ["the reactions of one bond (at Al88–O167, one of the stack's own Al–O bonds) in a stack of amorphous Al₂O₃ on monolayer MoS₂, by the reagent"], "model": "The clean cell has 210 atoms and is 12.7 × 11.0 Å in the plane. It repeats 6 Å of monolayer MoS₂ and 13 Å of amorphous Al₂O₃, with no vacuum. The periodic stack alternates unstrained monolayer MoS₂ with amorphous Al₂O₃, whose outermost O atoms are 11 Å apart, across van der Waals gaps. The oxide's faces have 2.9 hydroxyl groups per nm². The oxide was melted and quenched alone, between flat walls, on the learned potential NEP89, and then annealed on the learned potential PET-MAD, while a restraint kept the film from polarising along the normal. This one was chosen from 8 that r²SCAN+rVV10 relaxed, by their energies, gaps, built-in fields and odd coordinations. r²SCAN+rVV10 aged it by keeping whichever of 168 local disturbances lowered it, and relaxed its atoms and its period. It is one model of many possible local structures. The disorder of so small a cell leaves a built-in field of about 0.4 V/nm in the film, in HSE06, which shifts its levels with depth.", "method": "Plane-wave PAW DFT in our DFT code, with waves that fade out about a cutoff of 510 eV and end at 561, the one k-point (¼, ¼, ¼) and 0.01 eV of Gaussian smearing. A model of springs sketched routes for this step, with its possible partners and the sides from which they meet. PET-MAD and another learned potential followed those, and proposed 2 routes. The meta-GGA r²SCAN took a single point at each one's top, and relaxed the ends of each, with all atoms free in a fixed lattice. It ran a climbing-image nudged elastic band of five inner images on 1 of them. The screened hybrid HSE06 then relaxed that route's ends and band again. The values in the double range-separated hybrid HISS are single points on HSE06's structures. The values in the GGA RPBE are single points on r²SCAN's structures. In this stack r²SCAN has rVV10 and HSE06 has D3(BJ), and the others have no dispersion. The periodic images of each stage's fitted dipole are removed by this study's own model of layered dielectrics. In the model that corrects for periodic images, the sheet has its bulk crystal's permittivities over one layer's spacing, and a further 0.6 Å of vacuum, with smoothed edges, parts it from the insulator on each side. That width was fitted to the far atoms' potentials in 58 charged states of such stacks with glasses, and in five with h-BN. Every functional's start, top and end were solved with a search for lower electronic states. This is one step at one site of one model, and another mechanism can be lower. The energies have no vibrations, tunnelling or temperature.", "known_errors": "Against 10 measured activation energies of H₂'s reaction with dangling bonds and of the H's loss, with zero-point terms, HSE06 was 0.35 eV off on average (16% of their size). That missed our marks, but beat predicting no change between like cases. The others' mean misses were: HISS 0.36 eV (17%), r²SCAN 0.39 eV (18%). At the Si and Ge of a channel, its barriers counted from H₂ in the gas were on average 0.33 eV too low (21%), and its energies to free an H atom 0.48 eV too high (18%). Some of the measured barriers count from H₂ dissolved in the oxide, which could move that first error by 0.1 eV (6%) either way. Those are all in Si, SiGe, SiC or SiO₂, and no other material's, passivant's or step's energy was checked. In 162 cases drawn at random, a wider search from another seed found a top over 0.1 eV lower in r²SCAN for 11, by up to 1.05 eV (65% of its barrier). In 124 cases, VASP's r²SCAN barrier on the same structures differed by 0.01 eV on average (0.9%).", "notes": ["In HSE06 and r²SCAN an atom over 5 Å away moves by over 0.4 Å between the ends, so the energies may include a change in the stack itself.", "The two paths differ in whether Al52–O163, Al103–O116, Al102–O137, Al108–O135, Al66–O116 and Al103–O177 change, so some of the functionals' spread may come from that.", "HSE06's end relaxed to another structure than r²SCAN's, with an atom over 0.7 Å away, so their reaction energies and the barriers from there can't be compared."], "conventions": "The reaction energy is the end's less the start's. Each is this route's own local minimum, with the reactants or the products side by side, and their lowest form can lie well under it. Atoms keep their numbers in the clean stack, but for added ones and the site's own H, which follow those, and z runs across the layers. Each near atom is given in one periodic image, so a bond may cross the cell's edge. An IAO charge is an atom's charge in our DFT code's intrinsic atomic orbitals.", "bonds_in_HSE06": {"broken": ["Al52–O163", "Al88–O167", "Al103–O116", "H211–H212"], "formed": ["Al49–O129", "Al66–O116", "Al88–H211", "Al91–H211", "Al99–O135", "Al103–O177", "O167–H212"]}, "barrier_eV": {"HSE06": 1.62, "HISS": 1.72, "r²SCAN": 1.76, "RPBE": 1.61}, "reverse_barrier_eV": {"HSE06": 1.39, "HISS": 1.46, "r²SCAN": 0.45, "RPBE": 0.53}, "reaction_energy_eV": {"HSE06": 0.23, "HISS": 0.26, "r²SCAN": 1.31, "RPBE": 1.09}, "eV over the neutral site alone and H₂ in the gas": {"start": {"HSE06": 0.71, "HISS": 0.9, "r²SCAN": 0.75, "RPBE": 1.28}, "top": {"HSE06": 2.33, "HISS": 2.62, "r²SCAN": 2.51, "RPBE": 2.89}, "end": {"HSE06": 0.94, "HISS": 1.16, "r²SCAN": 2.06, "RPBE": 2.37}}, "agreement_of_the_functionals": "The hybrids' path and the others' join different structures, so their values can't be compared.", "paths": {"HSE06": {"distance_along_it_angstrom": [0.0, 1.42, 2.62, 4.78, 6.74, 8.94, 10.63], "uncorrected_energy_eV": [0.0, 0.03, 0.11, 0.83, 1.62, 0.61, 0.23], "lengths_angstrom": {"Al49–O129": [2.43, 2.2, 2.08, 2.03, 2.02, 2.02, 2.01], "Al52–O163": [2.12, 2.18, 2.86, 2.97, 2.93, 3.2, 3.44], "Al66–O116": [2.54, 2.54, 2.52, 2.55, 2.56, 2.53, 2.22], "Al88–O167": [2.02, 2.05, 2.14, 3.0, 3.17, 3.23, 3.51], "Al88–H211": [2.74, 3.05, 2.88, 2.21, 1.68, 1.76, 1.75], "Al91–H211": [3.28, 3.53, 3.49, 2.72, 2.14, 1.8, 1.86], "Al99–O135": [2.57, 2.09, 2.05, 2.01, 2.03, 2.03, 2.0], "Al103–O116": [2.02, 2.02, 2.06, 2.06, 2.02, 2.09, 2.84], "Al103–O177": [2.95, 2.93, 2.85, 2.83, 2.87, 2.78, 2.18], "O167–H212": [3.46, 3.09, 2.87, 1.95, 1.06, 0.96, 1.0], "H211–H212": [0.73, 0.73, 0.73, 0.74, 1.13, 3.05, 3.1]}}, "r²SCAN": {"distance_along_it_angstrom": [0.0, 1.15, 2.12, 3.91, 5.15, 6.41, 7.93], "uncorrected_energy_eV": [0.0, 0.02, 0.05, 0.82, 1.2, 1.76, 1.31], "lengths_angstrom": {"Al49–O129": [2.46, 2.2, 2.17, 2.1, 2.07, 2.07, 2.1], "Al88–O167": [2.01, 2.04, 2.07, 2.72, 3.12, 3.11, 3.19], "Al88–H211": [2.74, 2.76, 3.05, 2.4, 1.95, 1.7, 1.75], "Al91–H211": [3.28, 3.42, 3.34, 2.83, 2.49, 2.1, 1.73], "Al99–O135": [2.65, 2.13, 2.1, 2.04, 2.04, 2.06, 2.07], "Al102–O137": [2.2, 2.34, 2.38, 2.51, 2.55, 2.58, 2.5], "Al108–O135": [2.18, 2.4, 2.44, 2.54, 2.54, 2.54, 2.5], "O167–H212": [3.47, 3.35, 2.91, 2.03, 1.7, 1.05, 0.97], "H211–H212": [0.73, 0.73, 0.73, 0.73, 0.76, 1.16, 2.33]}}}, "hydrogen's_vibrations_in_r²SCAN": {"moving_atoms_with_all_others_held": ["H211", "H212"], "harmonic_modes_per_cm": {"start": [479, 498, 558, 627, 850, 4498], "top": [549, 907, 1180, 1427, 1767, 2308], "end": [510, 859, 904, 1064, 1794, 3612], "H₂ in the gas": [4437]}, "note": "The top's unstable mode needs atoms that are held here, so it isn't among these, and the top's zero-point term keeps a mode too many.", "zero_point_energy_to_add_eV": {"barrier": {"H": 0.039, "D": 0.028}, "top_over_H₂_in_the_gas": {"H": 0.23, "D": 0.16}, "reverse_barrier": {"H": -0.038, "D": -0.027}, "reaction_energy": {"H": 0.077, "D": 0.054}}}, "rates": {"about": "Estimates as (kT/h) exp(−barrier/kT), with any zero-point term above, and with no entropy or tunnelling. They are for atoms that already lie as at that end, so the supply of a reactant isn't in them. A barrier under 0.15 eV has none, nor has a path with no top between its ends, or an end that is held or that lies over a dip. The isotope ratio is from the harmonic partition functions of the modes above. An error of 0.1 eV is a factor of 18 at 125 °C, and of 6 at 400 °C.", "forward at 125 °C": {"log10_per_second": {"HSE06": -8.1, "HISS": -9.3, "r²SCAN": -9.9, "RPBE": -8.0}, "rate_over_that_with_D_for_every_moving_H": 1.0}, "forward at 400 °C": {"log10_per_second": {"HSE06": 0.7, "HISS": 0.0, "r²SCAN": -0.3, "RPBE": 0.8}, "rate_over_that_with_D_for_every_moving_H": 1.2}, "reverse at 125 °C": {"log10_per_second": {"HSE06": -4.2, "HISS": -5.1, "r²SCAN": 7.7, "RPBE": 6.7}, "rate_over_that_with_D_for_every_moving_H": 1.5}, "reverse at 400 °C": {"log10_per_second": {"HSE06": 3.0, "HISS": 2.5, "r²SCAN": 10.1, "RPBE": 9.5}, "rate_over_that_with_D_for_every_moving_H": 1.3}}, "electrons_in_HSE06": {"gap of monolayer MoS₂, eV": 2.12, "start": {"iao_charges": {"H211": 0.02, "H212": 0.0, "Al88": 1.33, "O167": -0.89}}, "top": {"iao_charges": {"H211": -0.26, "H212": 0.29, "Al88": 1.23, "O167": -0.81}, "localised orbitals over the valence edge of monolayer MoS₂": [{"eV": -0.62, "spin": "both", "filling": 1.0, "largest_shares": {"H211": 0.27, "O167": 0.12, "O124": 0.1, "O140": 0.09}}]}, "end": {"iao_charges": {"H211": -0.29, "H212": 0.39, "Al88": 1.26, "O167": -0.8}}}, "ends_in_HSE06": {"start": [{"atom": "H211", "bonds_angstrom": {"H212": 0.733}}, {"atom": "H212", "bonds_angstrom": {"H211": 0.733}}, {"atom": "Al88", "bonds_angstrom": {"O140": 1.8, "O127": 1.804, "O124": 1.845, "O134": 1.978, "O167": 2.018}}, {"atom": "O167", "bonds_angstrom": {"Al91": 1.75, "Al52": 1.821, "Al88": 2.018}, "bond_angles_degrees": [95.5, 124.6, 136.1]}], "end": [{"atom": "H211", "bonds_angstrom": {"Al88": 1.752, "Al91": 1.857}, "bond_angles_degrees": [156.6]}, {"atom": "H212", "bonds_angstrom": {"O167": 0.998}}, {"atom": "Al88", "bonds_angstrom": {"H211": 1.752, "O140": 1.771, "O124": 1.825, "O127": 1.827, "O134": 1.85}}, {"atom": "O167", "bonds_angstrom": {"H212": 0.998, "Al52": 1.783, "Al91": 1.925}, "bond_angles_degrees": [110.6, 112.1, 121.4]}]}, "near_atoms_in_HSE06_angstrom": {"start": {"H212": [-0.88, -2.18, 2.56], "O167": [0.22, 0.16, 0.25], "H211": [-1.15, -1.5, 2.56], "Al91": [1.47, -1.0, 0.66], "Al52": [0.0, 1.96, 0.38], "Al88": [-1.75, -0.27, 0.19], "O127": [-1.75, 1.48, -0.25], "O109": [1.35, -2.62, -0.01], "O124": [-1.43, -2.07, -0.05], "O131": [1.32, -1.26, 2.42], "O159": [-0.35, 2.24, 2.14], "O140": [-2.35, -0.06, 1.87], "Al102": [-0.3, -3.37, 0.37], "O202": [3.11, -0.25, 0.45], "Al65": [0.93, 0.13, 3.51], "O177": [2.14, 1.18, 2.77], "O193": [-0.23, 3.48, -0.64], "Al70": [3.02, 1.33, 1.26], "H206": [-0.53, 3.21, -1.51], "O163": [2.05, 2.5, 0.32], "O134": [-3.54, -0.85, -0.42], "O178": [0.23, -3.73, 2.03], "O150": [-0.75, 0.49, 3.98], "Al77": [1.55, -2.98, 3.0], "Al82": [-3.18, -2.53, 0.02], "Al103": [0.63, 3.71, 2.84], "Al60": [-3.72, -1.01, 2.63], "O154": [-3.63, -2.58, 1.74], "Al90": [-4.96, 0.13, 0.08], "O148": [-2.7, -1.68, 4.17], "O198": [0.39, -3.03, 4.52], "O184": [-1.97, -4.11, 3.71], "Al101": [-1.5, -2.95, 4.98], "Al99": [-3.39, -4.14, 2.56], "O135": [-2.39, 4.59, 3.28], "O116": [0.1, 5.24, 4.04], "Al66": [0.64, 3.45, 5.75], "O129": [-4.32, -5.46, 1.79], "Al49": [6.05, 4.99, 1.29]}, "top, those over 0.1 Å from the start": {"H212": [0.0, 0.0, 0.0], "O167": [0.83, 0.64, -0.14], "H211": [-0.51, -0.72, 0.7], "Al91": [1.62, -0.83, 0.62], "Al52": [-0.23, 2.01, 0.34], "Al88": [-2.11, -0.48, 0.23], "O127": [-1.82, 1.31, -0.2], "O109": [1.38, -2.44, -0.1], "O124": [-1.68, -2.25, -0.25], "O131": [1.28, -1.12, 2.35], "O159": [-0.44, 2.26, 2.08], "O140": [-2.54, -0.14, 1.92], "Al102": [-0.27, -3.17, 0.21], "O202": [3.27, -0.19, 0.49], "Al65": [0.9, 0.29, 3.43], "O177": [2.07, 1.33, 2.6], "O193": [-0.32, 3.53, -0.58], "Al70": [3.14, 1.47, 1.15], "H206": [-0.36, 3.37, -1.54], "O163": [2.61, 2.69, 0.06], "O134": [-3.77, -1.01, -0.36], "O178": [0.11, -3.47, 1.91], "Al77": [1.47, -2.83, 2.96], "Al82": [-3.37, -2.75, 0.03], "Al103": [0.61, 3.8, 2.78], "Al60": [-3.83, -1.16, 2.64], "O154": [-3.75, -2.74, 1.77], "Al90": [-5.07, 0.09, 0.13], "O198": [0.33, -2.97, 4.45], "Al99": [-3.46, -4.38, 2.58], "O135": [-2.83, 4.82, 3.3], "O116": [0.03, 5.32, 3.97], "Al66": [0.54, 3.48, 5.68], "O129": [-4.61, -5.48, 1.66], "Al49": [6.12, 5.08, 1.39]}, "end, those over 0.1 Å from the start": {"H212": [1.83, 1.47, -0.64], "O167": [1.09, 0.82, -0.45], "H211": [-0.38, -0.35, 0.55], "Al91": [1.42, -0.81, 0.52], "Al52": [-0.37, 1.64, 0.17], "Al88": [-2.08, -0.53, 0.21], "O127": [-1.99, 1.21, -0.36], "O109": [1.3, -2.51, -0.06], "O124": [-1.6, -2.26, -0.09], "O131": [1.2, -1.1, 2.32], "O159": [-0.46, 1.95, 1.91], "O140": [-2.51, -0.2, 1.89], "O202": [3.18, -0.27, 0.52], "Al65": [0.85, 0.3, 3.39], "O177": [1.98, 1.43, 2.48], "O193": [-0.28, 3.33, -0.48], "Al70": [3.24, 1.39, 1.16], "H206": [-0.22, 3.34, -1.45], "O163": [2.93, 2.59, -0.06], "O134": [-3.75, -1.07, -0.38], "O150": [-0.84, 0.51, 3.93], "Al77": [1.49, -2.81, 2.97], "Al82": [-3.33, -2.78, 0.05], "Al103": [0.76, 3.25, 2.48], "Al60": [-3.82, -1.21, 2.63], "O154": [-3.7, -2.8, 1.78], "Al90": [-5.09, 0.02, 0.1], "O198": [0.32, -2.87, 4.5], "Al99": [-3.36, -4.41, 2.62], "O135": [-2.76, 4.81, 3.34], "O116": [0.04, 5.38, 4.2], "Al66": [0.52, 3.68, 5.53], "O129": [-4.51, -5.51, 1.68], "Al49": [6.22, 5.09, 1.4]}}, "other_routes_in_r²SCAN": ["Its end relaxed to the start's bonds, or most of the way."], "run_times": ["r²SCAN relaxation in our DFT code (210 atoms): 71 s on 16 vCPUs (AMD EPYC).", "r²SCAN single point with a search for lower states in our DFT code, 4 runs (210 to 212 atoms): 210 to 816 s each on 16 vCPUs (AMD EPYC, Intel Xeon).", "sketches of the reaction's routes from a model of springs: 5 s on 2 vCPUs (AMD EPYC).", "searches for saddles and their ends with a learned potential, and not DFT (212 atoms): 7 s on one shared H100.", "r²SCAN single point in our DFT code, 2 runs (212 atoms): 39 to 61 s each on 16 vCPUs (AMD EPYC, Intel Xeon).", "r²SCAN relaxation of a reaction's end in our DFT code, 4 runs (212 atoms): 105 to 354 s each on 16 vCPUs (AMD EPYC, AMD EPYC 9R45, Intel Xeon, Intel Xeon 6975P-C).", "search of the reaction's routes with the learned potential PET-MAD (212 atoms): 1,028 s on 16 vCPUs (Intel Xeon).", "r²SCAN elastic band in our DFT code (212 atoms): 659 s on 16 vCPUs (AMD EPYC 9R45).", "HSE06 relaxation in our DFT code (210 atoms): 489 s on 16 vCPUs (AMD EPYC).", "HSE06 single point with a search for lower states in our DFT code (210 atoms): 40 s on one H200.", "HSE06 relaxation of a reaction's end in our DFT code, 2 runs (212 atoms): 419 to 1,077 s each on 16 vCPUs (AMD EPYC 9755, Intel Xeon 6975P-C).", "HSE06 elastic band in our DFT code (212 atoms): 5,082 s on 16 vCPUs (Intel Xeon 6975P-C).", "HSE06 single point with a search for lower states in our DFT code, 3 runs (212 atoms): 1,228 to 3,475 s each on 16 vCPUs (AMD EPYC, Intel Xeon).", "HISS single point with a search for lower states in our DFT code, 3 runs (212 atoms): 1,526 to 1,805 s each on 16 vCPUs (AMD EPYC, Intel Xeon).", "HISS single point with a search for lower states in our DFT code (210 atoms): 93 s on one H200.", "RPBE single point with a search for lower states in our DFT code, 4 runs (210 to 212 atoms): 53 to 183 s each on 16 vCPUs (AMD EPYC, Intel Xeon, Intel Xeon 6975P-C).", "r²SCAN displacements of hydrogen in our DFT code, 3 runs (212 atoms): 201 to 557 s each on 16 vCPUs (AMD EPYC 9R45, Intel Xeon)."]}